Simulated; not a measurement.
{"formula": "C4H10N3O5P", "space_group": "P-1", "property": "refractive index and optical absorption", "method": {"name": "r²SCAN+rVV10 by independent particles, moved to HSE06's gap, without excitons, local fields, phonons or spin–orbit coupling", "program": "dft", "known_error": "In our tests on three crystals of molecules or rare-gas atoms the refractive index was 6 to 9% too high, partly because their relaxed cells are denser than the measured ones."}, "notes": ["Local fields, which are strong in a molecule or a molecular ion, would lower the index most along its bonds, and can halve the birefringence, though they hardly changed a carbonate's.", "The onsets rest on HSE06's gap, which is too narrow in such crystals, and leave out excitons, which lower a real edge and so take back much of that error, or reverse it. In our two tests, that gap lay 0.3 and 0.4 eV above the measured edge of absorption.", "Coordinates of k are in the reciprocal axes of the conventional cell.", "The remaining notes are on the crystal's structure and ground state.", "In a crystal of molecules, the gap in r²SCAN+rVV10 was typically 35 to 45% narrower than by G₀W₀ in our tests."], "structure": {"cell": {"a": 6.141, "b": 8.491, "c": 9, "alpha": 107.07, "beta": 106.53, "gamma": 96.52}, "sites": [["C", "2i", 0.0046, 0.3575, 0.0906], ["C", "2i", 0.0652, 0.895, 0.1138], ["C", "2i", 0.2393, 0.3944, 0.1051], ["C", "2i", 0.3137, 0.2752, 0.003], ["H", "2i", 0.063, 0.5535, 0.8298], ["H", "2i", 0.1493, 0.1271, 0.2957], ["H", "2i", 0.2172, 0.0424, 0.8162], ["H", "2i", 0.2239, 0.4906, 0.5404], ["H", "2i", 0.3221, 0.7584, 0.3731], ["H", "2i", 0.3049, 0.2402, 0.5759], ["H", "2i", 0.3567, 0.5096, 0.1931], ["H", "2i", 0.3792, 0.0559, 0.2361], ["H", "2i", 0.3821, 0.0967, 0.643], ["H", "2i", 0.4906, 0.2834, 1.0014], ["P", "2i", 0.1676, 0.7441, 0.5597], ["O", "2i", 0.0828, 0.2977, 0.4473], ["O", "2i", 0.1605, 0.7332, 0.3807], ["O", "2i", 0.3054, 0.6108, 0.6076], ["O", "2i", 0.3048, 0.9145, 0.6844], ["O", "2i", 0.4366, 0.2114, 0.6469], ["N", "2i", 0.1457, 0.7824, 0.0149], ["N", "2i", 0.1616, 0.1334, 0.8958], ["N", "2i", 0.2055, 0.0383, 0.2199]], "relaxed_in": "r²SCAN+rVV10", "starting_structure": "a measured one from the Crystallography Open Database"}, "values": {"refractive_index_at_long_wavelengths": 1.64, "electronic_permittivity": 2.68, "refractive_index_at_589_nm": 1.67, "refractive_index_at_589_nm_by_polarisation": {"at 31° from c": 1.48, "at 22° from a": 1.71, "at 50° from b": 1.8}, "birefringence_at_long_wavelengths": 0.288, "birefringence_at_589_nm": 0.317, "abbe_number": 28, "onset_of_direct_absorption_at_1_per_μm_eV": 4.25, "onset_above_band_gap_eV": 0.07, "onset_of_direct_absorption_at_10_per_μm_eV": 4.28, "direct_absorption_at_589_nm_per_μm": 0, "efficiency_of_an_ideal_solar_cell_0.5_μm_thick_by_direct_absorption_percent": 0.0}, "ground_state": {"method": "r²SCAN+rVV10", "program": "dft", "energy_above_hull_meV_per_atom": 118, "magnetic_order": "none"}, "notes_on_the_results": {"notes": ["Every transition is moved up by 0.87 eV, which makes the least direct gap 4.25 eV, as in HSE06. The band gap in HSE06 is 4.18 eV, and without phonons nothing is absorbed between the two.", "The transition across r²SCAN+rVV10's least direct gap, at a point near k = (−0.1, 0.45, 0.01), is weak: its Kane energy 2|p|²/m is 0.19 eV, as a mean over polarisations. The first transition at that point whose mean Kane energy is 1 eV or more lies 1.23 eV higher. But absorption is strong just above that gap, so the transition across the least direct gap doesn't describe the edge.", "Some polarisation reaches 1 per μm at 4.25 eV, and each has done so by 5.18 eV. But they don't all reach it at once until 5.41 eV.", "Up to 11 eV, the mean ε₂, smoothed by 0.1 eV, has 5 peaks, of which the lowest in energy and the most prominent are 1.3 at 4.4 eV, 2.7 at 5.7 eV, 1.2 at 7.0 eV and 1.2 at 8.7 eV.", "The remaining notes are on the crystal's structure and ground state.", "Its volume ends 6% smaller than in the measured structure from which it began. The calculation leaves out thermal and zero-point expansion."]}, "run_times": {"this_property": ["HSE06 single point with band energies (46 atoms, 12 k-points, bands at 5 k-points): 22 s on 16 vCPUs (AMD EPYC).", "r²SCAN+rVV10 single point with independent-particle optics (46 atoms, 45 k-points, 182 bands, k·p interpolation between the k-points): 36 s on 16 vCPUs (AMD EPYC).", "r²SCAN+rVV10 single point with independent-particle optics (46 atoms, 45 k-points, 1 k-point for the optics, 63 empty bands): 23 s on 16 vCPUs (AMD EPYC).", "Together these used 22 vCPU-minutes."]}}